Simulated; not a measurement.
{"formula": "Cr3NiB2", "space_group": "Fmm2", "property": "electric field gradients and quadrupole couplings", "method": {"name": "r²SCAN", "program": "our DFT code", "known_error": "In our tests on 74 crystals, none a known magnet or with a U, 83 quadrupole couplings lay typically 10% from the measured ones, but small ones can be far off, and in four salts with nearly degenerate d orbitals Fe's Mössbauer splittings were mostly 1.6 to 3 times too large."}, "notes": ["The gradients are for atoms at rest. Vzz is the tensor's principal value of largest size. A coupling is the size of eQVzz/h, for the isotope's tabulated quadrupole moment Q (Stone, IAEA, INDC(NDS)-0833, 2021). A site's number counts its element's sites in the structure's order.", "The gradient at Ni is less sure than the known error says. In our repeats of gradients over 0.3 × 10²¹ V/m² that passed our other checks, our DFT code's and VASP's sizes differed by over a quarter at 17 of 48 sites of Ni and 12 of 44 of Ir, against 4% of all others.", "The gradients are those of the magnetic state, whose order, uneven filling of the orbitals or slight distortion can give a site a gradient or an asymmetry that the structure's symmetry forbids. Where it makes a site's atoms differ, the largest is given. An NQR line leaves out the hyperfine field of that order, which would split it.", "The remaining notes are on the crystal's structure and ground state.", "r²SCAN puts the magnetic metals Cr, Fe and Co too low in energy beside many of their compounds, so one that has been made can seem unstable, most of all where that element is among its competing phases.", "r²SCAN can give a metal moments that are too large, or that the real one lacks, and can choose the wrong order."], "caution": "Some of these results are doubtful; see the notes after them.", "structure": {"cell": {"a": 4.214, "b": 7.199, "c": 7.317}, "sites": [["Cr", "4a", 0, 0, 0], ["Cr", "8c", 0, 0.1604, 0.3356], ["Ni", "4a", 0, 0, 0.6662], ["B", "8b", 0.25, 0.25, 0.0852]], "relaxed_in": "r²SCAN", "starting_structure": "a calculated one from the Open Quantum Materials Database"}, "values": {"sites": {"Cr1": {"Vzz_1e21_V_per_m2": 1.37, "asymmetry": 0.84, "isotope": "53Cr", "quadrupole_coupling_size_MHz": 4.98, "highest_NQR_line_MHz": 2.77}, "Cr2": {"Vzz_1e21_V_per_m2": 2.31, "asymmetry": 0.43, "isotope": "53Cr", "quadrupole_coupling_size_MHz": 8.37, "highest_NQR_line_MHz": 4.31}, "Ni": {"Vzz_1e21_V_per_m2": 3.37, "asymmetry": 0.13, "isotope": "61Ni", "quadrupole_coupling_size_MHz": 13.2, "highest_NQR_line_MHz": 6.62}, "B": {"Vzz_1e21_V_per_m2": 1.14, "asymmetry": 0.31, "Vzz_axis": "at 17° to its shortest bond (to B)", "isotope": "11B", "quadrupole_coupling_size_MHz": 1.12, "highest_NQR_line_MHz": 0.567}}}, "ground_state": {"method": "r²SCAN", "program": "our DFT code", "energy_above_hull_meV_per_atom": 109, "magnetic_order": "antiferromagnetic"}, "notes_on_the_results": {"notes": ["By Löwdin's projections, B's p orbital along the axis of Vzz holds 0.77 electrons, and the two across it 0.99 each on average. These counts move charge from anions to cations, so they compare only between sites with like neighbours, and to about 0.03 electron. In our tests such counts followed large changes of a gradient, but not always those of about 10%.", "At Cr1, Cr2 and Ni, a coarser mesh of k-points may change the gradient by up to a quarter, or by 0.04 × 10²¹ V/m² where it is small.", "Where the asymmetry is near 1, Vzz's sign and axis say little."]}, "run_times": {"this_property": ["Our DFT code, r²SCAN single point with electric field gradients, 2 runs (12 atoms, spin-polarised): 70 s (768 k-points) and 2.2 min (1,620 k-points) on 16 vCPUs (AMD EPYC).", "Our DFT code, r²SCAN single point (12 atoms, 768 k-points, spin-polarised): 81 s on 16 vCPUs (AMD EPYC).", "Together these used 76 vCPU-minutes."]}}